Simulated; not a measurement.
{"formula": "BaPd2SbP", "space_group": "I4/mmm", "property": "Mössbauer parameters", "of": {"nucleus": "121Sb"}, "method": {"name": "r²SCAN", "program": "dft", "known_error": "In our tests its isomer shifts missed 16 measured ones by 0.5 mm/s on average, and its quadrupole couplings missed 83 measured ones of various elements, three of them Sb's, by 10% in the median."}, "notes": ["The parameters are for atoms at rest. Velocities are for the γ ray of 37.13 keV. The coupling is eQVzz, for the ground level's tabulated quadrupole moment Q of −543 mb (Stone, IAEA, INDC(NDS)-0833, 2021).", "The isomer shift is against InSb, from the density at the nucleus by a straight line that is fitted to the measured shifts of 16 sites. In our tests that line put InSb itself at +0.47 mm/s, and not at zero. How well it ranks similar crystals hasn't been tested.", "Spin–orbit coupling is left out, which can move the gradients at and beside Sb. In our tests it moved some heavy elements' by next to nothing, and Bi's in Bi₂Se₃ by over half."], "structure": {"cell": {"a": 4.58, "c": 21.191}, "sites": [["Ba", "4e", 0, 0, 0.1334], ["Pd", "4c", 0, 0.5, 0], ["Pd", "4e", 0, 0, 0.2933], ["Sb", "4e", 0, 0, 0.4289], ["P", "4d", 0, 0.5, 0.25]], "relaxed_in": "r²SCAN", "starting_structure": "a calculated one, made by putting other elements into a structure from the Materials Project or the Crystallography Open Database and relaxing it with the learned potential PET-OMat"}, "values": {"sites": {"Sb": {"isomer_shift_mm_per_s": 0.87, "quadrupole_coupling_mm_per_s": -7.13, "Vzz_1e21_V_per_m2": 16.3, "asymmetry": 0, "Vzz_axis": "along c (along its bonds to Pd and Sb)"}}}, "ground_state": {"method": "r²SCAN", "program": "dft", "energy_above_hull_meV_per_atom": 31, "magnetic_order": "none"}, "notes_on_the_results": {"notes": ["By Löwdin's projections, Sb's valence shell holds 1.52 s and 3.52 p electrons, of which the p orbital along the axis of Vzz holds 1.07 electrons, and the two across it 1.23 each on average. These counts move charge from anions to cations, so they compare only between sites with like neighbours, and to about 0.03 electron. In our tests an imbalance of under 0.2 electron followed the gradient poorly. In a few test crystals an s electron was worth about −19 mm/s of shift, and a p electron +1."]}, "run_times": {"this_property": ["r²SCAN single point with electric field gradients (10 atoms, 1,944 k-points): 21 s on 16 vCPUs (AMD EPYC).", "r²SCAN single point with electric field gradients (10 atoms, 800 k-points): 30 s on 4 vCPUs (AMD EPYC).", "r²SCAN single point (10 atoms, 512 k-points): 48 s on 4 vCPUs (AMD EPYC).", "Together these used 11 vCPU-minutes."]}}